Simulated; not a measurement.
{"series": "H, at the dangling bond that H198 leaves in a stack of amorphous HfO₂ on monolayer MoS₂, and in stacks of the same bonding, by the sheet's metal", "what_changes": "the sheet's metal", "about": "These values are gathered from the members' own records, and the series may have further members that aren't given here. A pair of members is compared in the methods that have both. The methods disagree on it if two put it in opposite orders, each by more than any stated margin, and it's otherwise too close to tell if one is within that margin. Signs are counted likewise. A percentage is null where the mean size is within the margin. Agreement between methods doesn't show that they're right.", "quantities": [{"quantity": "the binding energy against the free atoms or radicals, in eV, with the Fermi level at mid-gap in the material that each member names", "methods_and_checks": [{"for": ["Mo: a dangling bond on O, backed by two Hf, with monolayer MoS₂"], "about": "Plane-wave PAW DFT, with waves that fade out about a cutoff of 510 eV and end at 561, the one k-point (¼, ¼, ¼) and 0.01 eV of Gaussian smearing. The meta-GGA r²SCAN and the screened hybrid HSE06 each relaxed all the atoms, at a fixed lattice. In this stack r²SCAN has rVV10 and HSE06 has D3(BJ), and the others have no dispersion. In the model that corrects for periodic images, the sheet has its bulk crystal's permittivities over one layer's spacing, and a further 0.6 Å of vacuum, with smoothed edges, parts it from the insulator on each side. That width was fitted to the far atoms' potentials in 58 charged states of such stacks with glasses, and in five with h-BN. The learned potential PET-MAD proposed the forms. Each defect is in its lowest held charge, and a group such as OH is whole unless a note says otherwise. A layer's band edges are calculated apart, in the same functional on a k-mesh, and lined up by the potential at its inner atoms. They are the bulk material's, and lack a thin layer's confinement, though a monolayer's are those of the lone sheet. A crystal's have r²SCAN's shift from spin–orbit coupling, which nothing else has, and a glass's lie in the tails of its bands. Against 10 measured activation energies of H₂'s reaction with dangling bonds and of the H's loss, with zero-point terms, HSE06 was 0.35 eV off on average (16% of their size). That missed our marks, but beat predicting no change between like cases. The others' mean misses were: HISS 0.36 eV (17%), r²SCAN 0.39 eV (18%). At the Si and Ge of a channel, its barriers counted from H₂ in the gas were on average 0.33 eV too low (21%), and its energies to free an H atom 0.48 eV too high (18%). Some of the measured barriers count from H₂ dissolved in the oxide, which could move that first error by 0.1 eV (6%) either way. Those are all in Si, SiGe, SiC or SiO₂, and no other material's, passivant's or step's energy was checked. r²SCAN's anharmonic X–H stretches were on average 2.6% from 12 measured ones, some of them on free surfaces. That failed our check, as it did no better between like cases than predicting no change. Against 10 measured levels of dangling bonds at Si and SiC under SiO₂, HSE06 was 0.58 eV off on average (28% of the gap). That failed our check, as it did no better between like cases than predicting no change. On Si its +1/0 levels were on average 0.31 eV too low (28%), and its 0/−1 levels 0.13 eV too high (12%). On SiC those of a C adatom over a second-layer C, which may not be the measured centre, were 2.01 eV too high (62%). Against 46 measured levels of main-group defects in bulk crystals, placed in the middle of such stacks' channels, HSE06 gave a value for 43, and was 0.13 eV off on average (7% of the gap). That missed our marks, but beat predicting no change between like cases. Against 24 measured levels of transition metals placed likewise, HSE06 was 0.18 eV off on average (13% of the gap). That passed our check. Against 9 measured levels in insulators, which are less surely assigned, HSE06 gave a value for 7, and was 0.54 eV off on average (8% of the insulator's calculated gap), mostly too low. That missed our marks, but beat predicting no change between like cases. Against 36 measured valence offsets at insulators, HSE06 was 0.73 eV off on average (36% of their size), mostly too low. That missed our marks, but beat predicting no change between like cases. HSE06's isotropic hyperfine couplings were a median of 22% from 9 measured ones. That missed our marks, but beat predicting no change between like cases."}, {"for": ["W: a dangling bond on O, backed by two Hf, with monolayer WS₂"], "about": "Plane-wave PAW DFT, with waves that fade out about a cutoff of 510 eV and end at 561, the one k-point (¼, ¼, ¼) and 0.01 eV of Gaussian smearing. The meta-GGA r²SCAN and the screened hybrid HSE06 each relaxed all the atoms, at a fixed lattice. In this stack r²SCAN has rVV10 and HSE06 has D3(BJ), and the others have no dispersion. In the model that corrects for periodic images, the sheet has its bulk crystal's permittivities over one layer's spacing, and a further 0.6 Å of vacuum, with smoothed edges, parts it from the insulator on each side. That width was fitted to the far atoms' potentials in 58 charged states of such stacks with glasses, and in five with h-BN. The learned potential PET-MAD proposed the forms. Each defect is in its lowest held charge, and a group such as OH is whole unless a note says otherwise. A layer's band edges are calculated apart, in the same functional on a k-mesh, and lined up by the potential at its inner atoms. They are the bulk material's, and lack a thin layer's confinement, though a monolayer's are those of the lone sheet. A crystal's have r²SCAN's shift from spin–orbit coupling, which nothing else has, and a glass's lie in the tails of its bands. Against 10 measured activation energies of H₂'s reaction with dangling bonds and of the H's loss, with zero-point terms, HSE06 was 0.35 eV off on average (16% of their size). That missed our marks, but beat predicting no change between like cases. The others' mean misses were: HISS 0.36 eV (17%), r²SCAN 0.39 eV (18%). At the Si and Ge of a channel, its barriers counted from H₂ in the gas were on average 0.33 eV too low (21%), and its energies to free an H atom 0.48 eV too high (18%). Some of the measured barriers count from H₂ dissolved in the oxide, which could move that first error by 0.1 eV (6%) either way. Those are all in Si, SiGe, SiC or SiO₂, and no other material's, passivant's or step's energy was checked. r²SCAN's anharmonic X–H stretches were on average 2.6% from 12 measured ones, some of them on free surfaces. That failed our check, as it did no better between like cases than predicting no change. Against 10 measured levels of dangling bonds at Si and SiC under SiO₂, HSE06 was 0.58 eV off on average (28% of the gap). That failed our check, as it did no better between like cases than predicting no change. On Si its +1/0 levels were on average 0.31 eV too low (28%), and its 0/−1 levels 0.13 eV too high (12%). On SiC those of a C adatom over a second-layer C, which may not be the measured centre, were 2.01 eV too high (62%). Against 46 measured levels of main-group defects in bulk crystals, placed in the middle of such stacks' channels, HSE06 gave a value for 43, and was 0.13 eV off on average (7% of the gap). That missed our marks, but beat predicting no change between like cases. Against 24 measured levels of transition metals placed likewise, HSE06 was 0.18 eV off on average (13% of the gap). That passed our check. Against 9 measured levels in insulators, which are less surely assigned, HSE06 gave a value for 7, and was 0.54 eV off on average (8% of the insulator's calculated gap), mostly too low. That missed our marks, but beat predicting no change between like cases. Against 36 measured valence offsets at insulators, HSE06 was 0.73 eV off on average (36% of their size), mostly too low. That missed our marks, but beat predicting no change between like cases. HSE06's isotropic hyperfine couplings were a median of 22% from 9 measured ones. That missed our marks, but beat predicting no change between like cases."}], "members": [{"member": "Mo: a dangling bond on O, backed by two Hf, with monolayer MoS₂", "note": "At mid-gap HSE06 has the charge −1 when bare, and 0 with the passivant.", "HSE06": 4.69, "HISS": 4.84, "r²SCAN": 4.45}, {"member": "W: a dangling bond on O, backed by two Hf, with monolayer WS₂", "note": "At mid-gap HSE06 has the charge −1 when bare, and 0 with the passivant.", "HSE06": 4.28, "HISS": 4.39, "r²SCAN": 4.1}], "agreement": {"margin": 0.05, "all methods": {"on_each_member's_sign": {"agree": 2, "disagree": 0}, "on_each_pair's_order": {"agree": 1, "disagree": 0}}, "HISS against HSE06": {"on_each_member's_sign": {"agree": 2, "disagree": 0}, "on_each_pair's_order": {"agree": 1, "disagree": 0}, "mean_difference": 0.13, "mean_absolute_difference_as_percent_of_the_mean_size": 2.9, "mean_absolute_difference_in_changes_between_members_as_percent_of_their_mean_size": 9.8}, "r²SCAN against HSE06": {"on_each_member's_sign": {"agree": 2, "disagree": 0}, "on_each_pair's_order": {"agree": 1, "disagree": 0}, "mean_difference": -0.21, "mean_absolute_difference_as_percent_of_the_mean_size": 4.7, "mean_absolute_difference_in_changes_between_members_as_percent_of_their_mean_size": 14.6}}}, {"quantity": "the energy that passivation takes up, in eV, with atoms exchanged with their elements and the Fermi level at mid-gap in the material that each member names", "methods_and_checks": [{"for": ["Mo: a dangling bond on O, backed by two Hf, with monolayer MoS₂"], "about": "Plane-wave PAW DFT, with waves that fade out about a cutoff of 510 eV and end at 561, the one k-point (¼, ¼, ¼) and 0.01 eV of Gaussian smearing. The meta-GGA r²SCAN and the screened hybrid HSE06 each relaxed all the atoms, at a fixed lattice. In this stack r²SCAN has rVV10 and HSE06 has D3(BJ), and the others have no dispersion. In the model that corrects for periodic images, the sheet has its bulk crystal's permittivities over one layer's spacing, and a further 0.6 Å of vacuum, with smoothed edges, parts it from the insulator on each side. That width was fitted to the far atoms' potentials in 58 charged states of such stacks with glasses, and in five with h-BN. The learned potential PET-MAD proposed the forms. Each defect is in its lowest held charge, and a group such as OH is whole unless a note says otherwise. A layer's band edges are calculated apart, in the same functional on a k-mesh, and lined up by the potential at its inner atoms. They are the bulk material's, and lack a thin layer's confinement, though a monolayer's are those of the lone sheet. A crystal's have r²SCAN's shift from spin–orbit coupling, which nothing else has, and a glass's lie in the tails of its bands. Against 10 measured activation energies of H₂'s reaction with dangling bonds and of the H's loss, with zero-point terms, HSE06 was 0.35 eV off on average (16% of their size). That missed our marks, but beat predicting no change between like cases. The others' mean misses were: HISS 0.36 eV (17%), r²SCAN 0.39 eV (18%). At the Si and Ge of a channel, its barriers counted from H₂ in the gas were on average 0.33 eV too low (21%), and its energies to free an H atom 0.48 eV too high (18%). Some of the measured barriers count from H₂ dissolved in the oxide, which could move that first error by 0.1 eV (6%) either way. Those are all in Si, SiGe, SiC or SiO₂, and no other material's, passivant's or step's energy was checked. r²SCAN's anharmonic X–H stretches were on average 2.6% from 12 measured ones, some of them on free surfaces. That failed our check, as it did no better between like cases than predicting no change. Against 10 measured levels of dangling bonds at Si and SiC under SiO₂, HSE06 was 0.58 eV off on average (28% of the gap). That failed our check, as it did no better between like cases than predicting no change. On Si its +1/0 levels were on average 0.31 eV too low (28%), and its 0/−1 levels 0.13 eV too high (12%). On SiC those of a C adatom over a second-layer C, which may not be the measured centre, were 2.01 eV too high (62%). Against 46 measured levels of main-group defects in bulk crystals, placed in the middle of such stacks' channels, HSE06 gave a value for 43, and was 0.13 eV off on average (7% of the gap). That missed our marks, but beat predicting no change between like cases. Against 24 measured levels of transition metals placed likewise, HSE06 was 0.18 eV off on average (13% of the gap). That passed our check. Against 9 measured levels in insulators, which are less surely assigned, HSE06 gave a value for 7, and was 0.54 eV off on average (8% of the insulator's calculated gap), mostly too low. That missed our marks, but beat predicting no change between like cases. Against 36 measured valence offsets at insulators, HSE06 was 0.73 eV off on average (36% of their size), mostly too low. That missed our marks, but beat predicting no change between like cases. HSE06's isotropic hyperfine couplings were a median of 22% from 9 measured ones. That missed our marks, but beat predicting no change between like cases."}, {"for": ["W: a dangling bond on O, backed by two Hf, with monolayer WS₂"], "about": "Plane-wave PAW DFT, with waves that fade out about a cutoff of 510 eV and end at 561, the one k-point (¼, ¼, ¼) and 0.01 eV of Gaussian smearing. The meta-GGA r²SCAN and the screened hybrid HSE06 each relaxed all the atoms, at a fixed lattice. In this stack r²SCAN has rVV10 and HSE06 has D3(BJ), and the others have no dispersion. In the model that corrects for periodic images, the sheet has its bulk crystal's permittivities over one layer's spacing, and a further 0.6 Å of vacuum, with smoothed edges, parts it from the insulator on each side. That width was fitted to the far atoms' potentials in 58 charged states of such stacks with glasses, and in five with h-BN. The learned potential PET-MAD proposed the forms. Each defect is in its lowest held charge, and a group such as OH is whole unless a note says otherwise. A layer's band edges are calculated apart, in the same functional on a k-mesh, and lined up by the potential at its inner atoms. They are the bulk material's, and lack a thin layer's confinement, though a monolayer's are those of the lone sheet. A crystal's have r²SCAN's shift from spin–orbit coupling, which nothing else has, and a glass's lie in the tails of its bands. Against 10 measured activation energies of H₂'s reaction with dangling bonds and of the H's loss, with zero-point terms, HSE06 was 0.35 eV off on average (16% of their size). That missed our marks, but beat predicting no change between like cases. The others' mean misses were: HISS 0.36 eV (17%), r²SCAN 0.39 eV (18%). At the Si and Ge of a channel, its barriers counted from H₂ in the gas were on average 0.33 eV too low (21%), and its energies to free an H atom 0.48 eV too high (18%). Some of the measured barriers count from H₂ dissolved in the oxide, which could move that first error by 0.1 eV (6%) either way. Those are all in Si, SiGe, SiC or SiO₂, and no other material's, passivant's or step's energy was checked. r²SCAN's anharmonic X–H stretches were on average 2.6% from 12 measured ones, some of them on free surfaces. That failed our check, as it did no better between like cases than predicting no change. Against 10 measured levels of dangling bonds at Si and SiC under SiO₂, HSE06 was 0.58 eV off on average (28% of the gap). That failed our check, as it did no better between like cases than predicting no change. On Si its +1/0 levels were on average 0.31 eV too low (28%), and its 0/−1 levels 0.13 eV too high (12%). On SiC those of a C adatom over a second-layer C, which may not be the measured centre, were 2.01 eV too high (62%). Against 46 measured levels of main-group defects in bulk crystals, placed in the middle of such stacks' channels, HSE06 gave a value for 43, and was 0.13 eV off on average (7% of the gap). That missed our marks, but beat predicting no change between like cases. Against 24 measured levels of transition metals placed likewise, HSE06 was 0.18 eV off on average (13% of the gap). That passed our check. Against 9 measured levels in insulators, which are less surely assigned, HSE06 gave a value for 7, and was 0.54 eV off on average (8% of the insulator's calculated gap), mostly too low. That missed our marks, but beat predicting no change between like cases. Against 36 measured valence offsets at insulators, HSE06 was 0.73 eV off on average (36% of their size), mostly too low. That missed our marks, but beat predicting no change between like cases. HSE06's isotropic hyperfine couplings were a median of 22% from 9 measured ones. That missed our marks, but beat predicting no change between like cases."}], "members": [{"member": "Mo: a dangling bond on O, backed by two Hf, with monolayer MoS₂", "note": "At mid-gap HSE06 has the charge −1 when bare, and 0 with the passivant.", "HSE06": -2.42, "HISS": -2.58, "r²SCAN": -2.12}, {"member": "W: a dangling bond on O, backed by two Hf, with monolayer WS₂", "note": "At mid-gap HSE06 has the charge −1 when bare, and 0 with the passivant.", "HSE06": -2.02, "HISS": -2.13, "r²SCAN": -1.77}], "agreement": {"margin": 0.05, "all methods": {"on_each_member's_sign": {"agree": 2, "disagree": 0}, "on_each_pair's_order": {"agree": 1, "disagree": 0}}, "HISS against HSE06": {"on_each_member's_sign": {"agree": 2, "disagree": 0}, "on_each_pair's_order": {"agree": 1, "disagree": 0}, "mean_difference": -0.135, "mean_absolute_difference_as_percent_of_the_mean_size": 6.1, "mean_absolute_difference_in_changes_between_members_as_percent_of_their_mean_size": 12.5}, "r²SCAN against HSE06": {"on_each_member's_sign": {"agree": 2, "disagree": 0}, "on_each_pair's_order": {"agree": 1, "disagree": 0}, "mean_difference": 0.275, "mean_absolute_difference_as_percent_of_the_mean_size": 12.4, "mean_absolute_difference_in_changes_between_members_as_percent_of_their_mean_size": 12.5}}}]}